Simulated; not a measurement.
{"material": "amorphous Si₅₁B₃₂Ge₁₇ oxide", "nominal_atomic_percent": {"B": 11.27, "Ge": 5.99, "O": 64.79, "Si": 17.96}, "how_its_cells_were_made": "The learned potential PET-MAD-S 1.6 cooled 6 melts of about 100 atoms (starting temperature 4100 to 4500 K) at 110 to 120 K/ps, with its pressure corrected to DFT's, to 45% of their starting temperature, and then to 300 K in a few ps. VASP, in r²SCAN+rVV10 without spin, then relaxed each glass's atoms and volume at 0 K. Springs kept the hot anions from pairing. So fast a quench leaves more disorder than a real glass has, and the composition may really crystallise or unmix.", "caution": "Some of these results are doubtful; see the notes after them.", "cell": "Number 4 of 6. One cell's values scatter about the glass's.", "atoms_in_the_cell": {"B": 12, "Ge": 6, "O": 66, "Si": 18}, "structure": {"method": "A learned potential's quench, last relaxed in r²SCAN+rVV10 by our DFT code.", "cubic_cell_side_angstrom": 11.456, "positions_angstrom": {"B": [[5.84, 8.98, 6.45], [5.33, 3.0, 2.36], [6.1, 7.26, 8.42], [10.18, 7.35, 7.98], [0.98, 4.13, 1.52], [3.17, 5.4, 8.13], [8.92, 3.13, 5.67], [3.5, 0.63, 0.64], [5.19, 4.31, 7.0], [0.74, 7.92, 2.25], [5.39, 4.46, 0.53], [6.53, 7.25, 4.8]], "Ge": [[7.05, 0.57, 2.69], [2.81, 5.22, 10.93], [5.68, 1.72, 7.68], [8.62, 5.47, 4.43], [5.66, 11.41, 5.23], [0.53, 2.44, 6.81]], "O": [[6.11, 8.48, 5.22], [6.45, 10.87, 1.56], [3.07, 4.68, 9.29], [9.42, 8.39, 8.45], [11.28, 7.14, 1.59], [8.92, 4.49, 5.85], [10.09, 5.72, 3.56], [1.88, 8.05, 5.75], [6.71, 7.48, 0.56], [8.88, 2.32, 6.77], [8.41, 4.04, 8.74], [11.14, 4.59, 1.4], [8.27, 6.16, 10.29], [6.97, 6.26, 8.03], [4.53, 0.25, 11.38], [4.29, 11.34, 4.16], [0.11, 0.78, 6.46], [8.72, 1.0, 2.4], [2.53, 0.98, 1.28], [4.43, 5.33, 0.11], [4.88, 3.99, 3.23], [9.66, 6.11, 8.05], [2.89, 0.08, 6.36], [5.12, 3.19, 1.02], [11.34, 9.71, 5.66], [5.58, 7.28, 9.69], [9.02, 2.61, 4.42], [10.95, 3.19, 8.0], [11.41, 7.52, 7.44], [8.7, 10.61, 9.62], [9.75, 0.07, 4.67], [1.43, 3.62, 2.72], [9.59, 10.73, 7.23], [5.97, 1.92, 2.87], [0.48, 8.25, 3.54], [5.59, 3.44, 7.98], [11.28, 10.05, 9.25], [8.87, 6.09, 1.33], [1.89, 8.33, 1.63], [5.7, 8.23, 7.58], [7.03, 0.83, 8.27], [5.78, 4.26, 5.77], [5.62, 10.32, 6.58], [5.59, 6.4, 4.29], [0.54, 3.25, 5.25], [7.87, 6.98, 4.91], [5.64, 1.54, 5.96], [2.18, 1.51, 4.22], [4.18, 5.21, 7.22], [6.7, 4.83, 0.52], [7.06, 11.22, 4.23], [1.94, 10.31, 4.22], [9.2, 1.7, 9.37], [1.99, 11.43, 8.9], [1.96, 9.49, 10.74], [7.33, 4.61, 3.6], [4.26, 1.06, 8.43], [2.03, 8.91, 8.22], [2.24, 6.33, 7.81], [2.14, 6.83, 10.89], [6.07, 9.7, 10.69], [4.15, 8.31, 0.28], [2.1, 2.3, 7.53], [11.17, 1.73, 3.2], [7.07, 0.74, 10.85], [1.83, 4.18, 0.45]], "Si": [[1.08, 9.08, 4.78], [2.8, 0.83, 7.79], [1.44, 9.97, 9.28], [5.61, 8.18, 11.04], [10.55, 11.07, 5.99], [0.98, 2.53, 3.82], [10.33, 5.88, 1.96], [8.29, 5.65, 8.77], [6.05, 11.1, 0.01], [9.68, 1.33, 3.67], [1.54, 7.68, 7.3], [9.37, 2.85, 8.24], [7.62, 6.15, 0.31], [8.01, 0.61, 9.53], [2.79, 0.11, 4.73], [5.84, 4.79, 4.24], [9.79, 9.95, 8.64], [2.54, 8.24, 0.15]]}}, "density": {"method": "The volume that VASP's r²SCAN+rVV10 gave after the learned potential's quench.", "known_error": "It was 4% from the measured density (root mean square) in 45 oxide glasses and dense films.", "g_per_cm3": 2.35}, "thermal_conductivity": {"method": "Calculated by the harmonic theory of Allen and Feldman, in r²SCAN+rVV10 without spin, by our plane-wave PAW DFT code. That relaxed the cell's atoms again at its volume, to 0.003 eV/Å, and found its force constants by perturbation theory, at 500 eV and Γ. They were interpolated to 4×4×4 wavevectors, with the long-ranged forces of the Born charges. A mode's diffusivity sums its couplings to the others by the heat flux, and we gave that sum's delta function a Gaussian's standard deviation of 1.6 meV, which is four spacings of the lower half of the modes. The modes have Bose–Einstein statistics, and the structure is frozen at every temperature. Anharmonicity, the long free paths of sound waves, any electrons' heat and a film's interfaces are left out.", "known_error": "It usually reads low, and it failed its check on films. For about 55 bulk oxide glasses at room temperature, it gave a median 0.8 of the measured value, and 0.65 to 1.1 for eight in ten. About a quarter of those were measured as diffusivities, which we multiplied by our own heat capacities. For 19 oxide and nitride films the median was 0.8 too, but that range was 0.5 to 1.6, and it predicted the changes between one laboratory's films no better than assuming none. In–Zn and In–Ga–Zn oxides read 0.45 to 0.75, and no oxide of Hf or Zr could be checked. Other temperatures are nearly unchecked, and the cold values can be much lower still, as Si₃N₄'s was at 100 K.", "at_300_k_w_per_m_k": 0.599, "along_x_y_and_z_at_300_k_w_per_m_k": [0.647, 0.592, 0.559], "by_temperature_w_per_m_k": {"100 K": 0.334, "150 K": 0.439, "200 K": 0.509, "250 K": 0.56, "300 K": 0.599, "400 K": 0.655, "500 K": 0.692, "600 K": 0.717}}, "dielectric_response": {"method": "Perturbation theory in r²SCAN+rVV10 by our DFT code, on a shifted 2×2×2 mesh, with the ions' part from the harmonic modes at Γ. One soft mode can dominate that part in a cell.", "known_error": "These weren't themselves checked against measurements. In 356 oxide cells both constants were a median 2% above those of a method in VASP, whose static constant erred by about 25% against measured oxides. That one was 1.6 to 1.8 times too high for five of nine films with much La or Zr, and only 0.4 to 0.6 of the four highest measured constants, those of Nb₂O₅, SrTa₂O₆, LaLuO₃ and a bismuth borate.", "electronic_dielectric_constant": 2.19, "static_dielectric_constant": 3.84, "mean_born_charges_e": {"B": 2.2, "Ge": 3.14, "O": -1.57, "Si": 3.25}}, "notes_on_the_results": {"caution": ["In this cell, as last relaxed in r²SCAN+rVV10 by our DFT code, boron has only two neighbours within 2 Å at 1 of 12 sites. The learned potential's fast quench often leaves such atoms, which a real glass needn't have. In r²SCAN+rVV10, cells with them typically have a harmonic mode at 1,800 to 2,100 cm⁻¹, which cells without them lack."]}, "run_times": ["r²SCAN+rVV10 relaxation, perturbation theory with a field and Allen–Feldman sums in our DFT code (102 atoms): 460 s on 16 vCPUs (AMD EPYC)."]}